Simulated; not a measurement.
{"formula": "ZrCoRhSi2", "space_group": "I-4m2", "property": "electric field gradients and quadrupole couplings", "method": {"name": "r²SCAN", "program": "dft", "known_error": "In our tests on 74 crystals, none a known magnet or with a U, 83 quadrupole couplings lay typically 10% from the measured ones, but small ones can be far off, and in four salts with nearly degenerate d orbitals Fe's Mössbauer splittings were mostly 1.6 to 3 times too large."}, "notes": ["The gradients are for atoms at rest. Vzz is the tensor's principal value of largest size. A coupling is the size of eQVzz/h, for the isotope's tabulated quadrupole moment Q (Stone, IAEA, INDC(NDS)-0833, 2021).", "The gradients are those of the magnetic state, whose order, uneven filling of the orbitals or slight distortion can give a site a gradient or an asymmetry that the structure's symmetry forbids. Where it makes a site's atoms differ, the largest is given. An NQR line leaves out the hyperfine field of that order, which would split it.", "The remaining notes are on the crystal's structure and ground state.", "r²SCAN puts the magnetic metals Cr, Fe and Co too low in energy beside many of their compounds, so one that has been made can seem unstable, most of all where that element is among its competing phases."], "caution": "Some of these results are doubtful; see the notes after them.", "structure": {"cell": {"a": 3.822, "c": 9.825}, "sites": [["Zr", "2a", 0, 0, 0], ["Co", "2c", 0, 0.5, 0.25], ["Rh", "2d", 0, 0.5, 0.75], ["Si", "4e", 0, 0, 0.3813]], "relaxed_in": "r²SCAN", "starting_structure": "a calculated one from the Open Quantum Materials Database"}, "values": {"sites": {"Zr": {"Vzz_1e21_V_per_m2": -1.5, "asymmetry": 0.07, "isotope": "91Zr", "quadrupole_coupling_size_MHz": 6.38, "highest_NQR_line_MHz": 1.91}, "Co": {"Vzz_1e21_V_per_m2": 0.49, "asymmetry": 0.72, "Vzz_axis": "along c", "isotope": "59Co", "quadrupole_coupling_size_MHz": 4.95, "highest_NQR_line_MHz": 1.0}, "Rh": {"Vzz_1e21_V_per_m2": 1.49, "asymmetry": 0.03}, "Si": {"Vzz_1e21_V_per_m2": -0.78, "asymmetry": 0.8}}}, "ground_state": {"method": "r²SCAN", "program": "dft", "energy_above_hull_meV_per_atom": 20, "magnetic_order": "antiferromagnetic"}, "notes_on_the_results": {"notes": ["By Löwdin's projections, Co's d orbitals hold 7.98 electrons, and dxy + dx²−y² − (dxz + dyz)/2 − dz² is −0.07, with z along the axis of Vzz. These counts move charge from anions to cations, so they compare only between sites with like neighbours, and to about 0.03 electron. A positive imbalance makes Vzz more positive, but uneven p orbitals, which aren't counted, often outweigh it.", "At Zr, Rh and Si, a coarser mesh of k-points may change the gradient by up to a quarter, or by 0.04 × 10²¹ V/m² where it is small.", "The remaining notes are on the crystal's structure and ground state.", "Only some starts reach its moments, and DFT often gives such a metal moments that the real one lacks, so this one's may not be real."]}, "run_times": {"this_property": ["r²SCAN single point with electric field gradients, 2 runs (10 atoms, spin-polarised): 1.9 min (1,512 k-points) and 3.1 min (3,240 k-points) on 16 vCPUs (AMD EPYC).", "r²SCAN single point (10 atoms, 800 k-points, spin-polarised): 65 s on 16 vCPUs (AMD EPYC).", "Together these used 99 vCPU-minutes."]}}